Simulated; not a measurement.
{"formula": "CdAl4Sb4S", "space_group": "R3m", "property": "point defect", "of": {"defect": "Cd vacancy"}, "method": {"name": "r²SCAN+rVV10 supercell at one k-point, searched from several starting structures in PBEsol, corrected for its size, and set against HSE06's band edges", "program": "VASP 6.6.1, with our DFT code for the band edges and the permittivity, and pydefect 0.10.1 for the correction"}, "notes": ["Charges from +4 to −2 were calculated, in a supercell of 70 atoms whose images lie 11.4 Å apart. There, at one mean-value k-point, away from Γ, VASP relaxed 19 defect structures with PBEsol, and then, with r²SCAN+rVV10, the best at each charge that the defect held. A relaxation stops, often at its first step in the second functional, once it is predicted to gain under 4 meV more in the first or 8 meV in the second, and that gain is counted. One that runs out of steps may have up to 50 meV left. The size correction (after Kumagai and Oba) uses a static permittivity of 11.3.", "At a charge of 0 or above, the vacancy's holes can bond the anions around it in many ways. So further starting structures brought those anions together, or moved one towards the empty site. The most promising new structures, if any, were also relaxed in r²SCAN+rVV10, and count where it finds them clearly lower. A still lower one isn't ruled out.", "The remaining notes are on the crystal's structure and ground state.", "Without spin–orbit coupling, a narrow gap in r²SCAN+rVV10 of a compound of Sb, Te, Hg or Tl can be too wide as well as too narrow.", "With spin–orbit coupling a gap in r²SCAN+rVV10 is usually too narrow, so it needn't be nearer the real one than the gap without."], "caution": "Some of these results are doubtful; see the notes after them.", "structure": {"cell": {"a": 4.325, "c": 52.529}, "sites": [["Cd", "3a", 0, 0, 0], ["Al", "3a", 0, 0, 0.1961], ["Al", "3a", 0, 0, 0.3936], ["Al", "3a", 0, 0, 0.5973], ["Al", "3a", 0, 0, 0.7948], ["Sb", "3a", 0, 0, 0.1452], ["Sb", "3a", 0, 0, 0.5465], ["Sb", "3a", 0, 0, 0.744], ["Sb", "3a", 0, 0, 0.9475], ["S", "3a", 0, 0, 0.3504]], "relaxed_in": "r²SCAN+rVV10", "starting_structure": "a calculated one, made by putting other elements into a structure from the Materials Project or the Crystallography Open Database and relaxing it with the learned potential PET-OMat"}, "values": {"host_band_gap_eV": 1.34, "stable_charges": [0, -1, -2], "further_charges_may_be_stable": true, "transition_levels": [{"charges": "0/-1", "above_valence_band_eV": null, "below_conduction_band_eV": null}, {"charges": "-1/-2", "above_valence_band_eV": 0.12, "below_conduction_band_eV": 1.22}], "formation_energy_with_fermi_level_at_valence_band_top_eV": {"0": null, "-1": 2.68, "-2": 2.8}, "formation_energy_with_fermi_level_in_mid_gap_eV": 1.46, "growth_for_these_energies": {"favours_the_defect": "most", "chemical_potentials_from_elements_at_0_K_eV": {"Cd": 0.0}, "in_equilibrium_with": ["the phases into which the crystal would decompose, in its place", "elemental Cd"]}, "unpaired_electrons": {"-1": 1, "-2": 0}}, "ground_state": {"method": "r²SCAN+rVV10", "program": "our DFT code", "energy_above_hull_meV_per_atom": 16, "magnetic_order": "none"}, "notes_on_the_results": {"notes": ["Aligned by the mean electrostatic potential, HSE06's valence-band top lies 0.20 eV below r²SCAN+rVV10's, and its conduction-band bottom 0.18 eV above r²SCAN+rVV10's, whose gap is 0.97 eV with the supercell's settings. These values leave out spin–orbit coupling, which narrows the ground state's gap by 0.20 eV. Unless it is said below, a deep level stays put while those edges move, so its depth changes by that edge's shift.", "The level (0/−1) isn't given: a further hole may well be held like the one before it, but this method can't show how deeply. It isn't known whether the defect can turn positive. At a charge of −1 the hole has a wide orbital made of the band's own states, so that hole's energy is counted from the valence-band top, and moves with it from r²SCAN to HSE06.", "At a charge of −2, its 3 nearest S (at first 2.65 Å away) move about 0.05 Å outwards, and its nearest Sb (at first 2.76 Å away) moves about 0.4 Å inwards. At a charge of −1, with one unpaired electron and 54% of the atoms' spin on seven Sb, its 3 nearest S (at first 2.65 Å away) move about 0.05 Å outwards, and its nearest Sb (at first 2.76 Å away) moves about 0.45 Å inwards.", "These energies put the crystal 16 meV per atom above its competing phases of other formulas, which is within the functional's error, so it is taken as level with them, which narrows the chemical potentials' range or fixes them.", "These further numbers aren't settled. By r²SCAN+rVV10's own states, at +3, +2, +1, 0, −1 and −2, (0/−1) lies 1.22 eV inside the valence band. A carrier in a wide orbital is counted from its band edge there, and moves with it from r²SCAN to HSE06. The energy of so spread a hole depends on the cell. At its one k-point, the perfect crystal's highest filled level lies 0.23 eV below the valence-band top.", "These numbers aren't settled, and are only for information. With the Fermi level at the valence-band top, the formation energy came out at 2.63 eV or less at a charge of 0. A bound isn't a run's energy, but that of the next charge with a weakly bound carrier added.", "With the Fermi level at the valence-band top, the formation energy is 4.51 eV at a charge of +3, 4.27 eV at +2 and 4.74 eV at +1. By these runs those charges are never stable, and in a larger cell the defect may not keep them."], "on_the_method": {"known_error": "This sort of defect wasn't checked systematically, but donors' levels deeper than 0.1 eV were 0.4 eV from measured ones on average, and anion vacancies' 0.6 eV; formation energies were 0.5 eV off for Schottky and Frenkel pairs, nearly all in halides, and a like calculation of neutral oxygen vacancies was 0.8 eV off."}}, "run_times": {"this_property": ["Our DFT code, r²SCAN single point, 2 runs (10 atoms): 10 s (49 k-points) and 15 s (169 k-points) on 4 vCPUs (AMD EPYC).", "Our DFT code, r²SCAN single point with band energies, 2 runs (10 atoms, 49 k-points): 8 s (bands at 3 k-points) and 13 s (bands at 28 k-points) on 4 vCPUs (AMD EPYC).", "Our DFT code, HSE06 single point (10 atoms, 64 k-points): 55 s on 16 vCPUs (Intel Xeon).", "Our DFT code, r²SCAN single point with band energies (10 atoms, 100 k-points, bands at 4 k-points): 16 s on 4 vCPUs (Intel Xeon Platinum 8124M).", "Our DFT code, r²SCAN DFPT Γ-point phonons, permittivity and Born charges with their ground state (10 atoms, 100 k-points, 200-point k-mesh for the density and further k-points of its own for the field's response): 5.7 min on 4 vCPUs (Intel Xeon 6975P-C).", "pydefect, finite-size charge corrections, 22 runs: 1 to 4 s each on 4 vCPUs, summing to 50 s.", "Its runs, timed or not, include those on the perfect crystal, and any on an element, but not those behind its hull of competing phases."]}}